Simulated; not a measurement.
{"formula": "Mg2AuGa", "space_group": "Fm-3m", "property": "Mössbauer parameters", "of": {"nucleus": "197Au"}, "method": {"name": "r²SCAN", "program": "dft", "known_error": "In our tests on ten salts, and no alloy, its splittings missed the measured ones by 0.4 mm/s on average, and by as much where they were small."}, "notes": ["The parameters are for atoms at rest. They are calculated with harder PAW data than usual. Velocities are for the γ ray of 77.3 keV.", "The line was fitted to shifts from −1.47 to +2.45 mm/s, so one outside that range may be further off.", "The values leave out spin–orbit coupling."], "structure": {"cell": {"a": 6.59}, "sites": [["Mg", "8c", 0.25, 0.25, 0.25], ["Au", "4a", 0, 0, 0], ["Ga", "4b", 0.5, 0.5, 0.5]], "relaxed_in": "r²SCAN", "starting_structure": "a calculated one from the Alexandria database"}, "values": {"sites": {"Au": {"isomer_shift_mm_per_s": null, "quadrupole_splitting_mm_per_s": 0}}}, "ground_state": {"method": "r²SCAN", "program": "dft", "energy_above_hull_meV_per_atom": 49, "magnetic_order": "none"}, "notes_on_the_results": {"notes": ["At Au the isomer shift comes out as +4.54 mm/s.", "By Löwdin's projections, Au's d orbitals hold 9.77 electrons. These counts move charge from anions to cations, so they compare only between sites with like neighbours, and to about 0.03 electron.", "The isomer shift is against a source in Pt, from the density at the nucleus by a straight line that is fitted to the measured shifts of 12 sites. It misses those by nearly a fifth of their range, so the shift isn't given as a value.", "The remaining notes are on the crystal's structure and ground state.", "Another structure of this formula, one from Alexandria in space group P2_1/m, lies 43 meV per atom below the crystal."]}, "run_times": {"this_property": ["r²SCAN single point with electric field gradients, 2 runs (4 atoms, 800 eV cutoff): 24 s (18×18×18 k-mesh) and 65 s (24×24×24 k-mesh) on 4 vCPUs (Intel Xeon).", "r²SCAN single point (4 atoms, 14×14×14 k-mesh): 8 s on 4 vCPUs (Intel Xeon).", "Together these used 6.5 vCPU-minutes."]}}